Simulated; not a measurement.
{"material": "amorphous C₇₈H₂₂ at 2.332 g/cm³", "family": "covalent amorphous films", "design": {"base": "C", "second": "H", "second_percent": 22, "third": null, "third_percent": 0, "fourth": null, "fourth_percent": 0, "packing": 78}, "nominal_atomic_percent": {"C": 78.0, "H": 22.0}, "method": "One cell of this glass, which learned potentials quenched from the melt and DFT then relaxed. One cell's values scatter about the glass's. Springs hindered gas molecules from forming while it was hot, and where there is Si they also hinder any O from bonding to C or H. The density is an input. So fast a quench leaves far more dangling bonds than a real film has, and the composition may really crystallise or unmix. VASP then calculated the cells in r²SCAN+rVV10 at one k-point, without spin. A cell counts as relaxed if no force is over 0.15 eV/Å. A learned potential proposes how the ions follow a strain or a field, and directions in which it slides are pinned. That can leave one cell's modulus a fifth too high. The moduli are Voigt's averages, an upper bound. Neighbours are counted within 0.4 Å of the sum of their covalent radii but not across four-membered rings, and their means are over the atoms other than hydrogen. The mean bond length averages each kind of bond's median, and leaves out bonds to hydrogen. The formation energy is from the elements' crystals and molecules, whose runs had their own cutoff and k-meshes, with no correction. The electrons' responses are plain r²SCAN's. The spectrum is of independent electrons on a finer mesh, with the empty bands raised by HSE06's shift. The index is at 633 nm, from ε∞ in a finite field, with that spectrum's dispersion. A defect's absorption can pull a cell's index below √ε∞.", "check_against_measurements": {"summary": "Against measurements on deposited films, at their measured densities, this method's mean error, and its root-mean-square error in a change, were: Young's modulus 15% high and 31% (9 cases, and 4 with no value); index 31% high and 76% (10 cases, and 7 with no value); dielectric constant κ 4% low and 23% (13 cases, and 1 with no value). Over amorphous materials of all sorts, they were 1% high and 2% for 50 bond lengths, and 1% high and 13% for 53 coordination numbers. The index did no better than predicting no change. No formation energy or thermal conductivity was compared.", "properties": {"Young's modulus": {"bar": "missed, with an error in a change of 31%, against a bar of 22% and 143% for predicting no change", "least_change_taken_as_resolved": "37%"}, "dielectric constant κ": {"bar": "missed, with an error in a change of 23%, against a bar of 15% and 40% for predicting no change", "least_change_taken_as_resolved": "27%"}, "mean bond length": {"bar": "missed, with an error in a change of 2.7% among films, against a bar of 2% and 22% for predicting no change", "least_change_taken_as_resolved": "4%"}, "mean coordination number": {"bar": "missed, with an error in a change of 13% (15% among films), against a bar of 10% and 69% for predicting no change", "least_change_taken_as_resolved": "17%"}}, "failed": {"refractive index": "an error in a change of 76%, against a bar of 3.5% and 18% for predicting no change"}}, "atoms_in_the_cell": {"C": 92, "H": 26}, "density_g_per_cm3": 2.332, "youngs_modulus_gpa": 289.214, "mean_coordination": 3.37, "mean_bond_length_angstrom": 1.476, "formation_energy_ev_per_atom": 0.407, "pressure_gpa": 9.14, "bulk_modulus_gpa": 202.119, "shear_modulus_gpa": 114.63, "hse06_gap_between_levels_at_gamma_ev": 0.64, "failures": ["It gave no response to a field. Its gap in r²SCAN is under 0.25 eV, which is too narrow for a finite field."], "structure_from_the_learned_potential": {"cubic_cell_side_angstrom": 9.304, "positions_angstrom": {"C": [[6.294, 1.662, 2.817], [5.318, 8.585, 7.663], [0.444, 5.085, 6.969], [1.091, 4.892, 3.139], [2.455, 3.63, 7.758], [5.768, 9.081, 6.356], [8.282, 6.605, 0.941], [7.296, 7.188, 4.328], [1.623, 0.205, 4.897], [3.013, 4.035, 9.154], [3.172, 1.773, 9.243], [3.738, 7.064, 6.814], [1.405, 3.458, 2.946], [2.893, 8.35, 3.22], [0.188, 0.166, 1.722], [8.175, 3.167, 8.885], [7.195, 5.79, 4.488], [7.004, 0.666, 8.636], [4.719, 2.773, 6.228], [1.683, 8.506, 3.816], [7.53, 3.409, 6.587], [1.4, 1.417, 7.492], [0.574, 2.584, 2.352], [0.929, 1.217, 2.096], [7.63, 7.951, 0.897], [1.491, 6.291, 7.195], [5.894, 5.142, 4.334], [8.271, 2.495, 7.471], [2.722, 2.05, 7.813], [4.705, 0.385, 4.225], [0.74, 6.634, 4.975], [6.074, 8.972, 8.791], [4.136, 6.203, 2.591], [1.333, 5.319, 4.566], [2.668, 8.725, 0.348], [7.958, 2.324, 4.439], [3.412, 4.62, 7.091], [5.765, 6.233, 7.848], [4.191, 0.798, 1.864], [6.125, 8.096, 0.692], [4.88, 7.193, 7.541], [2.7, 3.057, 3.522], [3.345, 7.293, 2.336], [1.072, 3.748, 7.305], [1.085, 7.394, 6.215], [5.191, 1.827, 1.844], [1.303, 9.225, 7.417], [2.911, 7.515, 1.022], [6.607, 4.998, 1.781], [2.498, 6.44, 0.249], [0.091, 8.389, 6.895], [7.118, 1.096, 4.883], [1.851, 8.397, 8.549], [0.477, 2.459, 7.312], [8.003, 0.025, 1.522], [2.931, 5.912, 6.883], [5.254, 2.7, 4.985], [8.087, 2.333, 0.676], [6.057, 3.851, 4.661], [4.125, 1.689, 7.144], [0.115, 5.302, 5.426], [8.408, 5.297, 7.746], [8.21, 4.545, 9.017], [4.64, 8.94, 5.423], [5.725, 1.469, 4.226], [5.828, 4.965, 7.273], [3.717, 2.963, 0.378], [6.846, 0.721, 6.259], [7.485, 3.557, 5.126], [7.379, 1.259, 7.402], [2.005, 8.655, 6.091], [7.707, 1.044, 0.484], [7.23, 0.429, 2.724], [4.218, 5.267, 1.511], [7.65, 0.056, 3.931], [8.141, 4.895, 4.895], [8.307, 8.073, 4.111], [1.717, 6.973, 8.5], [8.457, 2.72, 2.027], [3.142, 5.228, 0.524], [4.288, 0.216, 6.902], [3.954, 0.1, 3.12], [0.431, 7.574, 3.839], [5.299, 4.37, 1.445], [3.327, 0.636, 0.693], [7.711, 5.367, 0.816], [4.73, 4.153, 6.873], [7.184, 4.603, 7.185], [4.878, 3.032, 1.172], [7.586, 2.426, 2.995], [4.618, 5.865, 4.005], [3.446, 8.391, 6.232]], "H": [[0.727, 8.572, 1.489], [6.376, 5.952, 2.236], [1.969, 1.009, 2.193], [9.025, 2.185, 4.591], [0.387, 7.034, 2.899], [0.64, 0.637, 5.009], [2.338, 1.012, 4.789], [6.321, 7.651, 4.287], [6.664, 6.568, 8.319], [0.063, 5.095, 2.846], [9.28, 6.664, 0.51], [8.719, 8.018, 7.652], [3.484, 3.761, 3.27], [1.733, 5.465, 2.466], [5.682, 8.555, 1.574], [8.059, 8.154, 9.208], [8.824, 8.922, 6.158], [3.834, 5.265, 4.459], [2.224, 4.951, 5.036], [4.595, 6.79, 4.579], [4.825, 1.83, 7.979], [7.126, 4.439, 2.541], [5.57, 7.182, 0.542], [8.278, 6.36, 7.861], [2.622, 3.053, 4.614], [3.032, 2.084, 3.217]]}}, "structure_relaxed_by_dft": {"cubic_cell_side_angstrom": 9.304, "positions_angstrom": {"C": [[6.306, 1.663, 2.819], [5.312, 8.593, 7.66], [0.435, 5.083, 6.957], [1.115, 4.888, 3.126], [2.455, 3.633, 7.786], [5.796, 9.085, 6.351], [8.302, 6.625, 0.968], [7.3, 7.17, 4.253], [1.636, 0.21, 4.892], [2.941, 4.027, 9.197], [3.15, 1.776, 9.258], [3.743, 7.06, 6.787], [1.425, 3.451, 2.945], [2.913, 8.341, 3.228], [0.19, 0.138, 1.759], [8.192, 3.19, 8.889], [7.209, 5.772, 4.437], [6.958, 0.713, 8.653], [4.695, 2.752, 6.241], [1.694, 8.511, 3.809], [7.558, 3.415, 6.575], [1.389, 1.417, 7.483], [0.589, 2.569, 2.36], [0.938, 1.193, 2.128], [7.632, 7.964, 0.883], [1.461, 6.3, 7.202], [5.901, 5.122, 4.3], [8.283, 2.507, 7.485], [2.724, 2.051, 7.828], [4.726, 0.387, 4.225], [0.755, 6.632, 4.968], [6.055, 9.0, 8.801], [4.177, 6.225, 2.561], [1.353, 5.317, 4.56], [2.659, 8.726, 0.337], [7.978, 2.327, 4.435], [3.402, 4.612, 7.123], [5.741, 6.212, 7.882], [4.205, 0.785, 1.857], [6.125, 8.111, 0.696], [4.916, 7.184, 7.518], [2.715, 3.057, 3.54], [3.373, 7.304, 2.323], [1.056, 3.754, 7.316], [1.079, 7.399, 6.208], [5.197, 1.821, 1.836], [1.289, 9.22, 7.403], [2.915, 7.523, 1.009], [6.607, 5.007, 1.757], [2.448, 6.441, 0.276], [0.071, 8.406, 6.855], [7.134, 1.096, 4.876], [1.804, 8.39, 8.552], [0.478, 2.456, 7.313], [8.014, 0.026, 1.515], [2.921, 5.954, 6.959], [5.256, 2.686, 5.01], [8.101, 2.347, 0.679], [6.062, 3.845, 4.69], [4.109, 1.684, 7.165], [0.13, 5.296, 5.41], [8.389, 5.283, 7.744], [8.25, 4.556, 9.041], [4.651, 8.954, 5.43], [5.743, 1.47, 4.231], [5.832, 4.958, 7.22], [3.654, 2.967, 0.431], [6.852, 0.728, 6.263], [7.495, 3.557, 5.121], [7.354, 1.296, 7.415], [2.008, 8.655, 6.091], [7.706, 1.067, 0.492], [7.201, 0.399, 2.72], [4.22, 5.277, 1.48], [7.643, 0.051, 3.926], [8.153, 4.895, 4.874], [8.311, 8.06, 4.082], [1.643, 6.971, 8.533], [8.48, 2.722, 2.03], [3.099, 5.225, 0.544], [4.255, 0.206, 6.946], [3.977, 0.084, 3.121], [0.449, 7.575, 3.841], [5.294, 4.371, 1.417], [3.323, 0.631, 0.692], [7.736, 5.382, 0.822], [4.69, 4.146, 6.869], [7.154, 4.61, 7.142], [4.855, 3.033, 1.192], [7.595, 2.443, 2.994], [4.634, 5.862, 3.976], [3.458, 8.386, 6.215]], "H": [[0.723, 8.526, 1.574], [6.358, 5.969, 2.198], [1.972, 0.979, 2.273], [9.047, 2.191, 4.587], [0.397, 7.039, 2.89], [0.655, 0.659, 5.004], [2.361, 1.013, 4.796], [6.318, 7.622, 4.19], [6.6, 6.472, 8.465], [0.088, 5.091, 2.825], [0.002, 6.698, 0.55], [8.674, 8.038, 7.597], [3.499, 3.767, 3.285], [1.756, 5.464, 2.451], [5.705, 8.568, 1.592], [8.045, 8.135, 9.177], [8.82, 8.943, 6.104], [3.834, 5.278, 4.427], [2.251, 4.953, 5.033], [4.644, 6.795, 4.543], [4.811, 1.815, 8.006], [7.128, 4.445, 2.515], [5.567, 7.197, 0.554], [8.254, 6.349, 7.848], [2.627, 3.062, 4.632], [3.044, 2.075, 3.251]]}}, "run_times": ["melt and quenches on learned NEPs in LAMMPS, and an anneal on PET-MAD-S 1.6, 6 runs (118 to 119 atoms): 5,375 to 9,126 s each on 4 vCPUs (AMD EPYC).", "r²SCAN+rVV10 relaxation in VASP, 6 runs (118 to 119 atoms): 313 to 857 s each on 16 vCPUs (AMD EPYC, Intel Xeon).", "r²SCAN response to a field in VASP, with no result, 3 runs: 32 to 54 s each on 16 vCPUs (AMD EPYC, Intel Xeon).", "r²SCAN+rVV10 elastic constants in VASP, 6 runs (118 to 119 atoms): 567 to 953 s each on 16 vCPUs (AMD EPYC, Intel Xeon).", "HSE06 levels in VASP, 4 runs (118 atoms): 67 to 139 s each on 16 vCPUs (AMD EPYC).", "r²SCAN optical spectrum in VASP, 4 runs (118 atoms): 295 to 368 s each on 16 vCPUs (AMD EPYC).", "r²SCAN response to a field in VASP (118 atoms): 1,453 s on 16 vCPUs (AMD EPYC).", "r²SCAN+rVV10 force constants in VASP (118 atoms): 593 s on 16 vCPUs (AMD EPYC)."]}